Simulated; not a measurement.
{"step": "CF3C(O)O* → CF2C(O)O* + F*", "face": "Rh(100)", "about": "Part of a network of reactions for the thermal atomic layer deposition of Rh on itself. The slab was cut from the crystal at rev-vdW-DF2's lattice (a = 3.811 Å), and is 7.6 Å thick, with its lowest 60% of atoms held. In rev-vdW-DF2 its surface energy is 14% above that of the lowest face that was tried, (111). In rev-vdW-DF2's tests of this slab with Cl, CO and an adatom, a finer k-mesh than the energies' moved an energy of adsorption by up to 0.01 eV (0.6%), a wider cell (where the site was the same) by 0.007 eV (0.4%), and more held layers by 0.02 eV (1.1%), where the percentages are of those energies' mean size.", "method": "Plane-wave PAW DFT in our DFT code. rev-vdW-DF2 made the structures and vibrations, from starts that learned potentials proposed, and r²SCAN+rVV10, optB88-vdW and RPBE are single points on those structures. optB88-vdW is close kin to rev-vdW-DF2, so their agreement shows little, and RPBE has no dispersion, so it binds large fragments too weakly. A star marks what is adsorbed. Each fragment is alone in its cell on a clean face, where a film that grows is crowded and rough. Energies are electronic, with no zero-point energy unless they say so. The slab is Rh80, with its lowest 48 atoms held, in a cell of 1.16 nm² by 25 Å, with a dipole correction. Its k-mesh is 2×2 shifted for structures and 3×3 for energies, which are extrapolated from a Gaussian smearing of 0.2 eV. Each energy had a search for lower electronic states. rev-vdW-DF2's also tested for a magnet, and the other methods have spin only where it found one. Wavenumbers are with the slab held still, so by the reduced mass the stretch of a bond to one of its atoms is too low, by up to about half where that atom is much the lighter. Reactants and products are each at their lowest found, and apart, from runs that aren't among those timed here. Atoms count as bonded within 1.22 times the sum of their covalent radii plus 0.1 Å, and hollows of different stacking aren't told apart.", "search": "The learned potential PET-MAD began 18 scans and 40 guesses with the bonds half made, and refined the lowest, which it also tried at 24 other places. Another learned potential climbed from 32 copies of the lowest tops. DFT tried 4 of the lowest paths, and a lower one may exist. Moves between sites and conformers are taken to be faster than the step. One calculator jumped between all these structures, which is the likely cause of any warning on its trajectory's energy.", "known_errors": ["Against 15 barriers of small molecules on Ru, Rh, Ir and NiAl, derived from measurements (three are those of functionals that match molecular beams, one of them RPBE), the mean absolute error was 0.41 eV (46% of the mean size) in rev-vdW-DF2, 0.50 (55%) in r²SCAN+rVV10, 0.35 (39%) in optB88-vdW and 0.16 (18%) in RPBE. On average rev-vdW-DF2 put the 7 from the gas 0.56 eV (77%) too low, the 5 splittings on the surface 0.29 eV (31%) too low and the 3 recombinations 0.28 eV (22%) too high. In rev-vdW-DF2, 29 differences between them of over 0.2 eV (0.87 on average) were 58% off, and 86% had the right sign. So rev-vdW-DF2 missed our pass mark (0.2 eV and 25%, with differences under 50% off and 85% right in sign). RPBE met it. Trends between faces are barely tested. No measured case had a halogen, a precursor or a large ligand, or was on Mo or a silicide.", "A random 162 steps were searched again on PET-MAD alone, about three times as hard and from another seed. In rev-vdW-DF2 its top was over 0.1 eV lower (about 14% of a typical barrier) in 24, and that much higher in 11. Only 10 of the lower ones were converged saddles that lead to the products, and those were at most 0.5 eV lower.", "As a test of the program alone, VASP made r²SCAN+rVV10 single points on the same structures for 1099 steps of smaller fragments without spin. Its barriers differed from our DFT code's by a mean 0.004 eV (0.6% of their mean size), and by at most 0.03."], "outcome": "The top is a saddle that was converged on DFT's forces, with a negative curvature along its mode. DFT relaxations from its two sides gave the structures before and after it. Those could stop at 0.05 eV/Å, so either may be a shelf and no true minimum.", "top_above_the_reactants_eV": {"rev-vdW-DF2": 1.17, "r²SCAN+rVV10": 1.18, "optB88-vdW": 1.12, "RPBE": 1.6, "range": "0.48 eV, 38% of their mean size (0.06 eV without RPBE)"}, "reaction_energy_eV": {"rev-vdW-DF2": -0.22, "r²SCAN+rVV10": -0.5, "optB88-vdW": -0.25, "RPBE": 0.41, "range": "0.91 eV, 264% of their mean size (0.28 eV without RPBE)", "signs": "differ, but only by RPBE's"}, "rates": {"about": "By transition-state theory, at kT/h over the highest in free energy of the top and the two sides, with no tunnelling, diffusion or count of equivalent paths. Where two fragments meet, a constant is per site, and is to be multiplied by both coverages. The adsorbate's atoms vibrate harmonically on a rigid slab, with imaginary modes and those under 50 cm⁻¹ raised to that, which understates the entropy of what is loosely bound.", "°C": [200, 300, 400], "forward": {"rev-vdW-DF2_zero_point_change_to_the_top_eV": -0.08, "rev-vdW-DF2_prefactor_over_the_top_at_300_°C_per_s": "3.7e+12", "log10_rate_constant_per_s": {"rev-vdW-DF2": [0.9, 3.0, 4.5], "r²SCAN+rVV10": [0.8, 2.9, 4.4], "optB88-vdW": [1.5, 3.5, 4.9], "RPBE": [-3.7, -0.8, 1.2], "range": [5.2, 4.3, 3.7], "range_without_RPBE": [0.7, 0.6, 0.5]}}, "backward": {"rev-vdW-DF2_zero_point_change_to_the_top_eV": 0.01, "rev-vdW-DF2_prefactor_over_the_top_at_300_°C_per_s": "2.3e+13", "log10_rate_constant_per_s": {"rev-vdW-DF2": [-1.6, 1.1, 2.9], "r²SCAN+rVV10": [-4.6, -1.4, 0.8], "optB88-vdW": [-1.3, 1.3, 3.1], "RPBE": [0.5, 2.8, 4.4], "range": [5.1, 4.2, 3.6], "range_without_RPBE": [3.3, 2.7, 2.3]}}}, "in_rev-vdW-DF2": {"apart": {"CF3C(O)O*": "O to 1 Rh (×2)", "F*": "F to 2 Rh", "CF2C(O)O*": "O to 1 Rh; O to 2 Rh; C to 1 Rh"}, "along_the_path": {"before": {"eV_against_the_top_on_the_structures_mesh": -1.13, "parting_C4–F6_Å": 1.35, "bonded": "O to 1 Rh (×2)"}, "top": {"eV_against_the_top_on_the_structures_mesh": 0.0, "parting_C4–F6_Å": 2.09, "bonded": "O to 1 Rh; O to 2 Rh; F to 1 Rh"}, "after": {"eV_against_the_top_on_the_structures_mesh": -0.22, "parting_C4–F6_Å": 2.91, "bonded": "O to 1 Rh; O to 2 Rh; F to 2 Rh"}}, "at_the_top": {"bonds_to_the_slab_Å": {"O1–Rh(s)": [2.08], "O3–Rh(s)": [2.14, 2.29], "F6–Rh(s)": [2.08]}, "own_bonds_Å": {"O1–C2": 1.28, "C2–O3": 1.31, "C2–C4": 1.43, "C4–F5": 1.3, "C4–F7": 1.3}, "bader_charge_e": -1.01, "bader_charges_e": {"O1": -1.06, "C2": 1.52, "O3": -1.06, "C4": 1.42, "F5": -0.61, "F6": -0.61, "F7": -0.61}, "work_function_eV": {"clean": 5.37, "with_it": 5.19}, "d_band_centre_of_the_bonded_atoms_when_clean_eV": -1.69, "largest_move_of_a_slab_atom_Å": 0.1, "wavenumbers_cm-1": "213i 33 64 74 120 140 185 206 211 257 334 436 464 569 621 646 833 1146 1332 1372 1406", "structure_Å": "O1 0.00 0.00 2.09; C2 -0.96 0.78 2.39; O3 -2.09 0.88 1.75; C4 -0.72 1.77 3.40; F5 0.32 1.71 4.18; F6 0.10 3.05 1.97; F7 -1.66 2.55 3.85; Rh(s) 0.42 -0.38 0.08; Rh(s) -2.35 2.39 0.05; Rh(s) -2.37 -0.40 0.05; Rh(s) 0.44 2.38 0.04"}}, "run_times": ["a search for a fragment's poses with the learned potential PET-MAD (87 atoms): 1,102 s on 16 vCPUs (Intel Xeon).", "a search for a step's saddles with the learned potential PET-MAD (87 atoms): 3,055 s on 16 vCPUs (Intel Xeon).", "rev-vdW-DF2 search for a saddle and its ends in our DFT code, with the learned potential PET-MAD choosing the steps, 2 runs (87 atoms): 1,370 to 1,448 s each on 16 vCPUs (AMD EPYC, Intel Xeon).", "rev-vdW-DF2 relaxation of a slab in our DFT code (80 atoms): 67 s on 16 vCPUs (Intel Xeon).", "rev-vdW-DF2 single point on a slab in our DFT code, with a search for lower electronic states, 3 runs (80 to 87 atoms): 36 to 568 s each on 16 vCPUs (AMD EPYC, Intel Xeon).", "r²SCAN+rVV10 single point on a slab in our DFT code, with a search for lower electronic states, 2 runs (80 to 87 atoms): 157 to 182 s each on 16 vCPUs (AMD EPYC).", "optB88-vdW single point on a slab in our DFT code, with a search for lower electronic states, 2 runs (80 to 87 atoms): 97 to 129 s each on 16 vCPUs (AMD EPYC, Intel Xeon).", "RPBE single point on a slab in our DFT code, with a search for lower electronic states, 2 runs (80 to 87 atoms): 45 to 153 s each on 16 vCPUs (AMD EPYC, Intel Xeon).", "searches for saddles and their ends with a learned potential, and not DFT (87 atoms): 23 s on one shared H100.", "rev-vdW-DF2 force constants of an adsorbate by finite differences in our DFT code, 2 runs (87 atoms): 702 to 831 s each on 16 vCPUs (Intel Xeon)."]}